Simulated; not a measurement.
{"formula": "CeCuCd", "space_group": "P-62m", "property": "magnetic ground state among collinear orders", "method": {"name": "r²SCAN", "program": "dft", "known_error": "On compounds of Ce, Yb and the actinides in our tests, it told rightly whether a magnet has a net moment or is an antiferromagnet in 29 of 41, and gave moments to 30 of 43 that have no magnetic order."}, "notes": ["The moments are spins alone, and a site's is that within a sphere whose radius is about 0.4 of its atom's shortest bond.", "The polarisation is averaged over about 0.1 eV.", "r²SCAN leaves the 4f electron of trivalent Ce at the Fermi level, which can make an insulator a metal. A partly filled 4f shell has several states in r²SCAN, and a calculation can end in one that is up to 0.1 eV per atom above the lowest.", "r²SCAN can give a metal moments that are too large, or that the real one lacks, and can choose the wrong order.", "The moment on Ce is the spin alone, without the orbital moment, which opposes the spin and is usually larger."], "caution": "Some of these results are doubtful; see the notes after them.", "structure": {"cell": {"a": 7.598, "c": 4.057}, "sites": [["Ce", "3f", 0.4163, 0, 0], ["Cu", "1a", 0, 0, 0], ["Cu", "2d", "1/3", "2/3", 0.5], ["Cd", "3g", 0.758, 0, 0.5]], "relaxed_in": "r²SCAN", "starting_structure": "a calculated one from the Materials Project"}, "values": {"magnetic_order": "ferromagnetic", "kind_of_order_is_decided_in_this_method": false, "net_moment_μB_per_formula_unit": 1.29, "magnetisation_T": 0.22, "site_moments_μB": {"Ce": 1.04}, "spin_polarisation_at_fermi_level_percent": 24, "list_of_orders": [{"order": "spins opposed in 1/3 of the Ce–Ce pairs at 3.96 Å, all at 4.06 Å and 2/3 at 5.48 Å", "energy_meV_per_magnetic_atom": -18.0}, {"order": "spins opposed in 2/3 of the Ce–Ce pairs at 3.96 Å, none at 4.06 Å and none at 5.48 Å", "energy_meV_per_magnetic_atom": -13.8}, {"order": "spins opposed in 2/3 of the Ce–Ce pairs at 3.96 Å, all at 4.06 Å and none at 5.48 Å", "energy_meV_per_magnetic_atom": -11.2}, {"order": "spins opposed in 1/3 of the Ce–Ce pairs at 3.96 Å, none at 4.06 Å and 2/3 at 5.48 Å", "energy_meV_per_magnetic_atom": -7.5}, {"order": "parallel spins", "energy_meV_per_magnetic_atom": 0}]}, "ground_state": {"method": "r²SCAN", "program": "dft", "energy_above_hull_meV_per_atom": 23}, "notes_on_the_results": {"notes": ["By their coarse meshes of k-points, the list's energies can be several meV off.", "Learned potentials relaxed some other structures of this formula and put them higher, and DFT didn't calculate them, so one may still be lower.", "The magnetic order is undecided, since the lowest states are too close to rank with confidence. One of them has a net moment of 0.4 μB per formula unit, and the values are for another.", "This is the lowest state found from nine collinear starts. The list's distances and energies, per Ce, are from rougher runs with fewer k-points, on the structure relaxed from parallel spins. With the two compared states relaxed and with the full k-points, the best other state lies 24 meV per Ce higher. The list leaves out further states, from −2.1 up.", "The list has an opposed order 18.0 meV per Ce below parallel spins, and no final run has, so they probably reached different fillings of the orbitals. So the order is in doubt, and the final runs' difference needn't be a coupling of the spins."]}}